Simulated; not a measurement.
{"material": "amorphous SiO₂/largely crystalline HfO₂ with an oxide layer of 75% Al and 25% Ge", "family": "dipole layers between amorphous silica and largely crystalline hafnia", "design": {"dopant": "Ge", "codopant": "Al", "share": 75}, "added_cations_1e14_per_cm2": {"Al": 5.44, "Ge": 1.81}, "method": "Learned potentials made this structure. NEP89 quenched the two films, and PET-MAD relaxed them, and then, with every mass set to 25 u, melted the middle of the stack at 5000 K, held it at 3200 K for 4.5 ps, cooled it to 1400 K in 9 ps and then to 100 K, and relaxed it. r²SCAN at 500 eV (PAW, Γ point, dipole correction) then relaxed it for up to 12 steps, towards 0.12 eV/Å. Atoms tagged 0 stayed where the potentials put them, and those tagged 2 moved as one body. The undoped stacks' and crystalline oxides' values were calculated beforehand in the DFT code, with the same PAW files. A threshold shift is the vacuum step of a blank, which is the same stack with a layer of HfO₂, less this stack's.", "check_against_measurements": "This method missed its check: for six elements, differences between mean shifts were 0.32 V off, where 0.25 was allowed and predicting no change gives 0.44. That supports a large change's direction, and not its size. The other quantities are unchecked. Measured with Al alone, in other stacks: +40 mV for each 10¹⁴/cm² (Suarez-Segovia et al., IEEE Electron Device Letters), and +0.12 V for 0.56 nm of its oxide (Zheng et al., IEEE Transactions on Electron Devices, 2022). No measured shift was compared for Ge.", "limits": "There is no silicon channel, gate metal or fixed charge, and the layer was put at the interface by hand. The potentials have no explicit long-range electrostatics. PET-MAD's energies favour large dipoles more than r²SCAN's do, so it probably exaggerates differences between layers. The slab's free faces can set its gap. The melt's height is fixed by an assumed volume for each oxide, which the added thickness mostly repeats.", "note": "This is one small glass. Its step scatters from glass to glass by 0.6 to 1.2 V, depending on the layer, so only the mean of many is a prediction. A state's shares are as the DFT code divides it among the atoms, and another division would give other shares.", "zero_of_the_shifts": "The blank only adds HfO₂ to HfO₂, which should shift nothing, yet its vacuum step lies 0.26 ± 0.05 V from that of the stack with no layer, for an unknown cause. So the zero of these shifts is unsure by about that much, and those from the blank were mostly more negative than the measured ones.", "threshold_shift_of_all_cells_V": {"mean": 0.224, "standard_error": 0.083, "cells": 125, "mean_from_the_stack_with_no_layer": 0.476}, "r2SCAN": {"vacuum_step_hafnia_less_silica_eV": -2.916, "slab_gap_eV": 3.496, "highest_filled_state_shares": {"O": 0.95, "Si": 0.02, "Hf": 0.0, "Al": 0.02, "Ge": 0.0}, "lowest_empty_state_shares": {"O": 0.39, "Si": 0.0, "Hf": 0.61, "Al": 0.0, "Ge": 0.0}, "threshold_shift_V": 1.918, "largest_force_left_eV_per_angstrom": 0.102, "dopants": {"Al": {"effective_coordination_number": 3.99, "oxygen_bond_angstrom": 1.78, "share_of_its_oxygens_on_Si": 0.58, "share_of_its_oxygens_on_Hf": 0.37}, "Ge": {"effective_coordination_number": 3.95, "oxygen_bond_angstrom": 1.762, "share_of_its_oxygens_on_Si": 0.5, "share_of_its_oxygens_on_Hf": 0.62}}, "Si_O_Si_bridges": 40, "oxygens_on_one_Si": 16, "O_O_bonds": 0}, "structure_from_the_learned_potentials": {"cell_angstrom": [10.5, 10.5, 29.0], "elements": "O O Si Si Si Si O Si O O O Si O O O O O O O O Si Si Si Si O O O O O O O Si O O O O O O Si O Si O O O Si Si Si Si O O Si Si Si O O O Si O O O O O O Si Si Si O O O O O O Hf O O O Hf O Hf O O Hf Hf O Hf O O O O Hf O Hf Hf O O O O O O O O O O O O O O O O Hf O O Hf Hf O Hf O O O O Hf Hf Hf O Hf Hf Hf Hf O O O O O O Hf O O O O Hf Hf O O Hf O O O O O O O Al O O Al O Al O Ge Ge Al Al Al O O", "tags": "010000111110011101010010010000100010011011011011111011111011000100110000112111222221222122211122112221212111111212222112121212211211222112112121111111111111111111111", "positions_angstrom": [[1.488, 1.186, 7.075], [3.404, 1.061, 10.354], [5.208, 3.607, 6.419], [2.001, 6.512, 8.64], [0.108, 1.765, 7.769], [2.524, 10.424, 6.849], [1.165, 3.195, 11.109], [7.838, 1.596, 11.808], [5.045, 6.643, 15.312], [2.929, 1.786, 12.788], [7.135, 2.886, 12.495], [10.142, 4.735, 8.069], [2.964, 9.984, 8.368], [8.925, 7.143, 9.73], [4.877, 9.514, 10.143], [8.386, 0.51, 12.87], [0.076, 7.246, 5.275], [9.455, 9.389, 10.96], [6.92, 10.474, 6.287], [5.611, 9.753, 12.669], [5.449, 0.636, 6.621], [6.545, 5.991, 6.56], [5.031, 8.18, 15.83], [3.738, 6.014, 6.284], [5.057, 3.62, 8.035], [6.522, 3.835, 10.171], [7.717, 6.801, 5.804], [5.443, 2.107, 5.942], [2.614, 6.814, 5.451], [1.752, 9.341, 5.917], [2.193, 7.225, 10.059], [5.653, 4.68, 9.098], [9.348, 0.839, 7.26], [1.266, 7.563, 7.643], [7.083, 8.571, 10.833], [9.539, 5.99, 7.248], [3.376, 6.123, 7.869], [4.089, 7.276, 12.123], [9.202, 5.737, 10.552], [9.103, 8.836, 6.39], [6.098, 9.805, 11.16], [0.293, 1.534, 9.289], [10.342, 3.314, 7.289], [9.17, 2.156, 11.108], [6.856, 4.281, 11.709], [9.23, 7.217, 6.204], [2.562, 0.643, 11.727], [6.904, 10.452, 16.192], [4.628, 5.488, 10.104], [9.216, 4.583, 9.392], [0.245, 1.953, 10.818], [4.172, 0.146, 9.246], [4.363, 5.679, 11.707], [8.05, 5.342, 11.617], [10.492, 5.865, 11.455], [8.444, 8.531, 13.475], [9.277, 9.679, 12.547], [7.96, 9.428, 8.484], [0.936, 0.642, 11.527], [6.815, 0.756, 10.858], [6.523, 4.466, 5.993], [3.907, 4.44, 5.856], [3.986, 0.092, 6.101], [8.383, 8.648, 9.895], [1.427, 7.761, 6.027], [8.323, 10.082, 7.058], [5.67, 5.079, 12.465], [3.116, 4.84, 12.228], [5.176, 6.732, 6.093], [1.083, 5.178, 8.68], [6.45, 5.825, 8.211], [5.37, 0.556, 8.24], [7.29, 1.46, 19.595], [5.718, 2.75, 19.963], [7.516, 4.168, 21.902], [0.618, 0.447, 17.94], [9.355, 9.692, 18.079], [7.498, 5.469, 18.091], [7.516, 7.949, 23.281], [0.521, 6.703, 21.7], [4.016, 4.174, 21.912], [5.766, 5.285, 22.186], [4.014, 7.952, 23.287], [4.268, 5.319, 17.921], [5.766, 0.041, 22.194], [0.516, 4.173, 21.912], [9.266, 1.404, 23.674], [7.687, 2.883, 18.233], [2.265, 1.408, 23.682], [4.016, 2.704, 23.305], [5.766, 1.406, 23.672], [0.718, 6.749, 19.632], [7.416, 6.804, 19.613], [2.388, 2.68, 19.264], [2.266, 9.101, 23.718], [2.266, 3.853, 23.725], [4.794, 8.202, 17.439], [0.258, 8.606, 18.933], [9.262, 3.849, 23.723], [0.519, 9.427, 21.902], [4.008, 1.455, 21.719], [5.64, 7.969, 19.74], [2.264, 6.658, 23.665], [1.041, 4.074, 13.605], [7.514, 1.451, 21.716], [0.207, 6.028, 17.792], [9.758, 8.349, 16.31], [9.311, 5.843, 20.008], [10.345, 5.962, 14.696], [5.959, 4.075, 18.391], [2.059, 5.316, 15.892], [4.004, 6.703, 21.701], [0.843, 6.995, 16.145], [0.518, 7.951, 23.286], [5.768, 9.096, 23.713], [2.266, 0.046, 22.199], [7.516, 9.423, 21.895], [5.772, 0.151, 20.064], [6.844, 0.033, 17.849], [4.014, 9.428, 21.902], [2.148, 9.535, 18.253], [0.516, 2.704, 23.306], [3.972, 1.571, 19.548], [9.267, 6.654, 23.654], [9.283, 4.352, 18.063], [9.266, 5.284, 22.186], [2.266, 5.291, 22.19], [4.053, 6.624, 19.523], [5.773, 5.43, 20.048], [5.769, 3.85, 23.724], [2.851, 9.539, 12.136], [2.234, 0.242, 20.114], [5.764, 6.656, 23.652], [0.518, 1.456, 21.719], [7.516, 2.702, 23.302], [2.292, 5.552, 20.079], [10.02, 3.224, 19.441], [9.265, 9.094, 23.712], [10.468, 9.823, 13.725], [0.728, 1.7, 19.576], [9.267, 0.04, 22.195], [2.571, 7.948, 19.408], [7.514, 6.697, 21.698], [4.074, 5.08, 15.932], [5.912, 4.013, 16.248], [3.973, 10.428, 18.288], [8.541, 10.499, 15.971], [9.118, 0.432, 19.788], [6.057, 1.107, 15.457], [1.561, 7.261, 13.099], [2.018, 8.454, 16.616], [0.611, 5.821, 13.046], [4.791, 2.345, 17.746], [10.103, 3.668, 16.436], [4.238, 8.851, 13.118], [8.098, 8.366, 18.716], [2.223, 3.371, 12.473], [6.495, 8.973, 15.72], [5.087, 2.438, 16.0], [9.269, 9.202, 14.886], [0.606, 4.373, 15.245], [2.344, 7.793, 11.662], [5.453, 9.415, 18.674], [3.748, 3.167, 15.189], [4.046, 8.931, 14.817]]}, "structure_after_r2SCAN": {"cell_angstrom": [10.5, 10.5, 29.0], "elements": "O O Si Si Si Si O Si O O O Si O O O O O O O O Si Si Si Si O O O O O O O Si O O O O O O Si O Si O O O Si Si Si Si O O Si Si Si O O O Si O O O O O O Si Si Si O O O O O O Hf O O O Hf O Hf O O Hf Hf O Hf O O O O Hf O Hf Hf O O O O O O O O O O O O O O O O Hf O O Hf Hf O Hf O O O O Hf Hf Hf O Hf Hf Hf Hf O O O O O O Hf O O O O Hf Hf O O Hf O O O O O O O Al O O Al O Al O Ge Ge Al Al Al O O", "tags": "010000111110011101010010010000100010011011011011111011111011000100110000112111222221222122211122112221212111111212222112121212211211222112112121111111111111111111111", "positions_angstrom": [[1.488, 1.186, 7.075], [3.412, 1.032, 10.378], [5.208, 3.607, 6.419], [2.001, 6.512, 8.64], [0.108, 1.765, 7.769], [2.524, 10.424, 6.849], [1.25, 3.156, 11.055], [7.889, 1.591, 11.814], [5.22, 6.462, 15.261], [2.958, 1.729, 12.801], [7.186, 2.885, 12.496], [10.142, 4.735, 8.069], [2.964, 9.984, 8.368], [8.978, 7.158, 9.745], [4.908, 9.518, 10.132], [8.411, 0.483, 12.876], [0.076, 7.246, 5.275], [9.494, 9.413, 10.944], [6.92, 10.474, 6.287], [5.642, 9.77, 12.641], [5.449, 0.636, 6.621], [6.545, 5.991, 6.56], [5.239, 8.009, 15.756], [3.738, 6.014, 6.284], [5.057, 3.62, 8.035], [6.524, 3.824, 10.167], [7.717, 6.801, 5.804], [5.443, 2.107, 5.942], [2.614, 6.814, 5.451], [1.752, 9.341, 5.917], [2.178, 7.202, 10.083], [5.653, 4.68, 9.098], [9.348, 0.839, 7.26], [1.266, 7.563, 7.643], [7.125, 8.581, 10.838], [9.539, 5.99, 7.248], [3.376, 6.123, 7.869], [4.102, 7.238, 12.139], [9.213, 5.743, 10.559], [9.103, 8.836, 6.39], [6.137, 9.82, 11.132], [0.276, 1.495, 9.287], [10.342, 3.314, 7.289], [9.237, 2.165, 11.16], [6.874, 4.268, 11.697], [9.23, 7.217, 6.204], [2.584, 0.587, 11.743], [7.104, 10.258, 16.172], [4.641, 5.486, 10.114], [9.223, 4.59, 9.401], [0.293, 1.931, 10.804], [4.172, 0.146, 9.246], [4.389, 5.649, 11.714], [8.024, 5.375, 11.596], [10.483, 5.814, 11.505], [8.628, 8.473, 13.463], [9.355, 9.696, 12.535], [7.96, 9.428, 8.484], [0.961, 0.615, 11.53], [6.872, 0.766, 10.843], [6.523, 4.466, 5.993], [3.907, 4.44, 5.856], [3.986, 0.092, 6.101], [8.419, 8.66, 9.889], [1.427, 7.761, 6.027], [8.323, 10.082, 7.058], [5.679, 5.03, 12.48], [3.142, 4.809, 12.232], [5.176, 6.732, 6.093], [1.083, 5.178, 8.68], [6.45, 5.825, 8.211], [5.37, 0.556, 8.24], [7.494, 1.177, 19.588], [5.917, 2.452, 19.947], [7.725, 3.852, 21.9], [0.827, 0.175, 17.944], [9.567, 9.435, 18.061], [7.706, 5.205, 18.087], [7.726, 7.633, 23.279], [0.731, 6.386, 21.697], [4.226, 3.858, 21.909], [5.976, 4.968, 22.183], [4.224, 7.636, 23.285], [4.474, 5.101, 17.902], [5.976, -0.276, 22.192], [0.726, 3.857, 21.909], [9.476, 1.087, 23.672], [7.881, 2.617, 18.238], [2.475, 1.092, 23.679], [4.226, 2.388, 23.303], [5.976, 1.089, 23.669], [0.928, 6.474, 19.623], [7.623, 6.528, 19.597], [2.581, 2.396, 19.325], [2.476, 8.784, 23.716], [2.476, 3.536, 23.722], [5.05, 8.014, 17.366], [0.466, 8.331, 18.918], [9.472, 3.532, 23.721], [0.729, 9.111, 21.899], [4.218, 1.139, 21.716], [5.833, 7.677, 19.698], [2.474, 6.342, 23.662], [1.095, 3.953, 13.57], [7.724, 1.134, 21.714], [0.398, 5.774, 17.797], [10.021, 8.219, 16.254], [9.515, 5.545, 20.01], [10.445, 5.761, 14.775], [6.16, 3.808, 18.374], [2.24, 5.102, 15.853], [4.214, 6.387, 21.699], [1.026, 6.767, 16.152], [0.728, 7.634, 23.284], [5.978, 8.78, 23.711], [2.476, -0.27, 22.197], [7.726, 9.107, 21.893], [5.989, -0.15, 20.065], [7.032, -0.212, 17.837], [4.224, 9.111, 21.899], [2.351, 9.256, 18.244], [0.726, 2.387, 23.304], [4.171, 1.293, 19.544], [9.477, 6.337, 23.651], [9.488, 4.074, 18.074], [9.476, 4.968, 22.183], [2.475, 4.974, 22.188], [4.251, 6.326, 19.534], [5.98, 5.133, 20.05], [5.979, 3.534, 23.722], [2.868, 9.482, 12.162], [2.432, -0.059, 20.122], [5.974, 6.34, 23.65], [0.728, 1.139, 21.716], [7.726, 2.385, 23.3], [2.491, 5.259, 20.081], [10.201, 2.92, 19.453], [9.474, 8.777, 23.709], [10.585, 9.877, 13.687], [0.922, 1.407, 19.585], [9.477, -0.276, 22.192], [2.775, 7.646, 19.386], [7.724, 6.381, 21.695], [4.267, 4.9, 15.904], [6.096, 3.805, 16.257], [4.172, 10.158, 18.305], [8.744, 10.329, 16.0], [9.325, 0.149, 19.794], [6.265, 0.936, 15.472], [1.566, 7.172, 13.164], [2.262, 8.18, 16.617], [0.635, 5.709, 13.075], [4.941, 2.11, 17.726], [10.324, 3.406, 16.46], [4.309, 8.812, 13.084], [8.319, 8.099, 18.724], [2.29, 3.312, 12.428], [6.704, 8.801, 15.632], [5.253, 2.245, 15.981], [9.501, 9.109, 14.854], [0.753, 4.164, 15.239], [2.339, 7.721, 11.708], [5.667, 9.145, 18.643], [3.94, 2.994, 15.155], [4.224, 8.785, 14.795]]}, "run_times": ["melt and quench of 2 cells with the learned potential PET-MAD, 64 runs (165 atoms): 2,256 to 6,742 s each on 4 vCPUs (AMD EPYC, Intel Xeon).", "r²SCAN relaxation, 128 runs (165 atoms): 96 to 715 s each on 16 vCPUs (AMD EPYC, Intel Xeon).", "HSE06 single point, 4 runs (165 atoms): 383 to 537 s each on 16 vCPUs (AMD EPYC)."]}